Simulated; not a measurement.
{"property": "capture of carriers at a defect's level", "host": "α-quartz SiO₂", "formula": "SiO2", "space_group": "P3_221", "defect": "Ge on a site of Si next to an interstitial Cu", "symbol": "Ge_Si–Cu_i", "level": "(+1/0)", "series": ["Capture at the levels of Ge_Si–Cu_i in α-quartz SiO₂", "Capture at the (+1/0) level of Ge_Si in α-quartz SiO₂, alone and with a neighbouring defect", "Capture at the (+1/0) level of Cu_i in α-quartz SiO₂, alone and with a neighbouring defect"], "method": "Every value is calculated by DFT, and not measured, in our plane-wave PAW DFT code. Each is under its method's name: the screened hybrid HSE06; DD-r²SCAN, which is r²SCAN with a share of 1/ε∞ = 0.417 of unscreened exact exchange; the middle-range hybrid HISS; or plain r²SCAN, whose gap is too narrow. The cell has 144 sites, on r²SCAN's lattice, with one mean-value k-point and smooth cutoffs centred on 510 eV (HSE06 and HISS) and 540 eV (DD-r²SCAN and r²SCAN). Each charge's start came from a search of many sites, shapes and spins in r²SCAN and HSE06, on an earlier build. HSE06 relaxed those starts. To find two states that a downhill path joins, one charge's structure is then given the other charge and relaxed. Each method relaxed both states at those spins, and followed each along the line through the minima, with closed shells kept unpolarised. Lower electronic states were searched for at both minima's structures, and not at the other points. The points take a looser SCF tolerance than the default, which moved a test's energy by under 0.2 meV. Where the carrier leaves its orbital on the defect, the difference of the two curves is extended as a straight line. Levels have Kumagai and Oba's correction (Phys. Rev. B 89, 195205), and count from that method's own band edges. The ions beyond the cell are added, as a second vibration that a point charge displaces, to the relaxation energies, Huang–Rhys factors, light, barriers and cross-sections. Cross-sections follow Alkauskas, Yan and Van de Walle (Phys. Rev. B 90, 075202), on each method's anharmonic curves. All take HSE06's electron–phonon coupling with the bands within 26 meV of the edge, uncorrected for the cell's charge, and a point charge's Sommerfeld factor at HSE06's harmonic mean mass. That analysis is by our own code. There is no spin–orbit coupling, dispersion term, vibrational entropy or narrowing of the gap by vibrations.", "lab_check": {"result": "This kind missed most of the marks that were set before it was compared with measurements. Only its levels passed. The figures are HSE06's, mostly for Si, Ge and GaN, and no gate oxide or silicon nitride was checked.", "levels": "Passed in HSE06 and DD-r²SCAN, and missed in the other two. 55 of 57 were found, and missed by 0.13 eV on average (10% of the gap), and by up to 0.67. DD-r²SCAN's missed by 0.13, HISS's by 0.18 and r²SCAN's by 0.28. Differences within a host missed by 0.14 eV, which is 90% of their mean size, though those over 0.2 eV had the right sign in 93% of pairs. The only three in oxides (Ga₂O₃ and ZnO) were all about 0.4 eV too shallow (34 to 71% of their depth). HSE06's gaps of GaN and AlN are 8% too narrow, and the other hybrids' 5 to 16% too wide. Oxides' gaps may be further off.", "relaxation_energies": "Missed. 20 were too large by 0.17 eV on average (53% of the measured mean), as an offset and not a factor, and the other hybrids' were larger still. In GaN about 0.07 eV of that comes from how the measured ones are defined. Changes within a host were good to 28%, and those over 0.1 eV had the right sign in 96% of pairs. Ten phonon energies were 37% too low, largely as they leave out the ions beyond the cell.", "light": "Missed. All 16 energies were too low, by 0.45 eV on average (17%; DD-r²SCAN's missed by 12% and HISS's by 11%) and by up to 1.3 in ZnO, though changes over 0.2 eV within a host all had the right sign. Ten widths in GaN were within 11% on average, but their order was unreliable.", "cross_sections": "Missed badly. 30 of 44 got a value. The 16 that release under three times their relaxation energy were off by a median factor of 10, and by up to 10⁵. The other 14 were off by a median factor of about 6,000, and by up to 10¹⁰ or more, nearly all too low, as were all 7 at attractive centres.", "barriers": "Missed. The cross-sections' own had a value for only 11, which missed by 0.02 eV on average, or as much as their size. Of the 16 classical barriers on the curves, 8 were under 0.1 eV, and the rest were 0.12 to 2.3 eV. So a high barrier or a small cross-section here doesn't show that the real capture is slow."}, "known_error": "A random sample, of 69 levels of 25 defects, was repeated in HSE06 in a cell about twice as large, at one k-point. In gaps over 2 eV the levels moved by 0.3% of the gap on average, the relaxation energies by 1.5% of their mean and the barriers by 5% of theirs. In narrower gaps those were 1.3%, 7% and 27%, the last mostly in a few cases. Cross-sections typically moved under twofold, but at worst by over 10⁵ (in Ge). By the later, fuller set of those repeats, about one in nine distances between the minima, and one in seven Huang–Rhys factors, moved by 10% or more. Searching 26 crossings in all coordinates changed their barriers by about 20% of their mean, and lowered 5 by over 0.1 eV. In a small cell, VASP's HSE06 repeated 172 sums of the two relaxation energies to 0.3% of their mean in the wider gaps, and to 0.5% in the narrower. In one more it ended in another electronic state, and was 55% higher. A barrier that rests on an extended curve is rough. Searching 61 defects again, with three times the random moves, found a lower state at 7 of their 183 stable charges (4%).", "definitions": "Q is the mass-weighted distance along the straight line from the higher charge's minimum (x = 0) to the lower's (x = 1). A charge's relaxation energy is its energy at the other's structure above its own minimum. Its phonon energy is from the cell's curvature along Q about that minimum, and its Huang–Rhys factor counts the phonons in its relaxation. A barrier on the curves is the least classical energy at which the two states meet, with the carrier at its band's edge. Tunnelling or a crossing off the line can make a real activation energy far lower, and a repulsive centre's field adds to it. Marcus's is (released − λ)²/4λ, for the mean relaxation energy λ, where the two are within twofold. A capture is inverted if it releases more than the final charge's relaxation energy. Light's energies are vertical ones, between the level and that band's edge. They're given where they lie in the gap and both charges keep the carrier on the defect, and don't show that it glows. A width is at half height, for a Gaussian. It takes one vibration along the line for all those in the cell, and so is narrower than they would give wherever soft and stiff ones both take part. A cross-section is for direct capture by many phonons alone, into one final structure, and is the coefficient over √(3kT/m), with the density-of-states mass. It leaves out capture through excited or hydrogen-like states, other vibrations, Auger capture and light, so a real one can be far larger. The carrier is taken to be in its band, though many oxides trap holes by themselves. A host's atom between the sites, with an empty site beside it, has sometimes just swung aside by about 1 Å, with its bonds whole. A small v is a vacancy.", "notes_with_values_in_HSE06_unless_they_name_another_method": ["Some of these results are doubtful; see the notes after them."], "band_gap_eV": {"HSE06": 7.82, "DD-r²SCAN": 10.58, "HISS": 8.97, "r²SCAN": 6.61}, "level_above_valence_band_eV": {"HSE06": 5.55, "DD-r²SCAN": 7.59, "HISS": 6.54, "r²SCAN": 4.42}, "distance_between_the_minima_u½Å": {"HSE06": 7.62, "DD-r²SCAN": 10.45, "HISS": 10.9, "r²SCAN": 7.48}, "longest_move_of_an_atom_Å": {"HSE06": 0.7, "DD-r²SCAN": 0.93, "HISS": 0.98, "r²SCAN": 0.68}, "part_of_each_relaxation_energy_from_ions_beyond_the_cell_eV": 0.33, "states": [{"charge": 1, "net_spin_μB": 0, "structure_in_HSE06": "One Ge lies on a 4-fold site of Si, with 4 O at 1.70 to 1.78 Å. One Cu lies between the sites, with 4 O at 1.93 to 2.48 Å. Those two atoms are 2.83 Å apart.", "relaxation_energy_eV": {"HSE06": 2.66, "DD-r²SCAN": 3.02, "HISS": 2.94, "r²SCAN": 2.41}, "phonon_energy_meV": {"HSE06": 24, "DD-r²SCAN": 20, "HISS": 20, "r²SCAN": 24}, "Huang_Rhys_factor": {"HSE06": 99.0, "DD-r²SCAN": 130.0, "HISS": 140.0, "r²SCAN": 88.0}}, {"charge": 0, "net_spin_μB": 1, "structure_in_HSE06": "One Ge lies on a 4-fold site of Si, with 4 O at 1.76 to 2.10 Å and 1 Cu at 2.33 Å. One Cu lies between the sites, with 2 O at 1.93 to 1.98 Å and 1 Ge at 2.33 Å. Those two atoms are 2.33 Å apart.", "relaxation_is_a_rough_one_from_an_extended_curve_in": "HSE06, HISS and r²SCAN", "relaxation_energy_eV": {"HSE06": 2.04, "DD-r²SCAN": 2.07, "HISS": 2.1, "r²SCAN": 2.45}, "phonon_energy_meV": {"HSE06": 24, "DD-r²SCAN": 17, "HISS": 16, "r²SCAN": 25}, "Huang_Rhys_factor": {"HSE06": 75.0, "DD-r²SCAN": 110.0, "HISS": 110.0, "r²SCAN": 88.0}}], "electron_capture": {"reaction": "Ge_Si–Cu_i(+1) + e⁻ → Ge_Si–Cu_i(0)", "centre": "attractive", "energy_released_eV": {"HSE06": 2.27, "DD-r²SCAN": 3.0, "HISS": 2.43, "r²SCAN": 2.19}, "barrier_rests_on_an_extended_curve_in": "HSE06, HISS and r²SCAN", "barrier_on_the_curves_eV": {"HSE06": 0.02, "DD-r²SCAN": "not found, as the level stops moving", "HISS": 0.05, "r²SCAN": 0.01}, "Marcus's_barrier_eV": {"HSE06": 0.0, "DD-r²SCAN": 0.02, "HISS": 0.0, "r²SCAN": 0.01}, "emitted_light_eV": {"DD-r²SCAN": 0.92}, "absorbed_light_that_frees_the_carrier_eV": {"HSE06": 4.93, "DD-r²SCAN": 6.02, "HISS": 5.38, "r²SCAN": 4.6}, "doubts_on_the_cross_section": "A value over 8.7e-14 cm² passes what s-wave scattering allows at 300 K, so it only shows that the capture is very fast.", "direct_multiphonon_cross_section_at_300_K_cm²": {"HSE06": 5.1e-12, "r²SCAN": 4.6e-12}, "in_HSE06": {"coupling_eV_per_u½Å": 0.058, "coupling_taken_at": "Ge_Si–Cu_i(0)", "Sommerfeld_factor_at_300_K": 25.0, "coefficient_at_300_K_cm³_per_s": 8.4e-05, "cross_section_cm²": {"150 K": 9.8e-12, "450 K": 3.4e-12}, "its_activation_energy_near_300_K_eV": -0.02}}, "hole_capture": {"reaction": "Ge_Si–Cu_i(0) + h⁺ → Ge_Si–Cu_i(+1)", "centre": "neutral", "energy_released_eV": {"HSE06": 5.55, "DD-r²SCAN": 7.59, "HISS": 6.54, "r²SCAN": 4.42}, "barrier_on_the_curves_eV": {"DD-r²SCAN": "over 2.5", "HISS": "over 2.5"}, "Marcus's_barrier_eV": {"HSE06": 1.09, "DD-r²SCAN": 2.49, "HISS": 1.6, "r²SCAN": 0.41}, "emitted_light_eV": {"HSE06": 2.89, "DD-r²SCAN": 4.56, "HISS": 3.6, "r²SCAN": 2.01}, "its_width_at_0_K_eV": {"HSE06": 0.61, "DD-r²SCAN": 0.59, "HISS": 0.57, "r²SCAN": 0.59}, "absorbed_light_that_frees_the_carrier_eV": {"DD-r²SCAN": 9.66}, "direct_multiphonon_cross_section_at_300_K_cm²": {"HSE06": "under 1e-24", "r²SCAN": 1.2e-22}, "in_HSE06": {"coupling_eV_per_u½Å": 0.017, "coupling_taken_at": "Ge_Si–Cu_i(0)", "Sommerfeld_factor_at_300_K": 1.0}}, "agreement_between_methods": {"the_level_lies": {"in the gap's upper half": "HSE06, DD-r²SCAN, HISS and r²SCAN"}, "the_lower_barrier_on_the_curves_is": {"the electron's": "HSE06, HISS and r²SCAN"}, "the_electron's_capture_is": {"inverted": "HSE06, DD-r²SCAN and HISS", "not inverted": "r²SCAN"}, "the_hole's_capture_is": {"inverted": "HSE06, DD-r²SCAN, HISS and r²SCAN"}, "range_of_λ_among_the_hybrids_as_percent_of_its_mean": 8}, "atoms_in_HSE06": {"orbital_that_takes_the_carrier": "By Löwdin's projections at x = 0.5 and one k-point, which can make like atoms differ, it has 33% on Ge1 (mostly s), 22% on Cu1 (mostly s), 14% on O4 (mostly p) and 10% on O3 (mostly p), and 1% on the half of the atoms that is furthest from the defect.", "bonds_and_near_distances_that_change_most_Å_from_+1_to_0": ["O3–Cu1 2.474 → 3.201", "Ge1–Cu1 2.828 → 2.325", "O4–Ge1 1.780 → 2.098", "O3–Ge1 1.742 → 1.810", "O2–Ge1 1.702 → 1.769", "O1–Ge1 1.698 → 1.760"], "columns": "atom | place at x = 0, in Å from the defect's middle | move to x = 1, in Å | moments at x = 0 and 1, in μB | Bader charges likewise", "nearest_atoms": ["Ge1 | 0.57 1.24 -0.38 | -0.09 -0.37 -0.04 | 0.00 0.25 | 2.64 2.04", "Cu1 | -0.57 -1.24 0.38 | 0.11 0.24 0.22 | 0.00 0.29 | 0.73 0.61", "O1 | -0.02 2.69 -1.02 | -0.16 -0.26 0.14 | 0.00 0.02 | -1.47 -1.51", "O2 | 2.10 1.45 0.34 | -0.06 -0.12 -0.06 | 0.00 0.04 | -1.48 -1.51", "O3 | 0.54 -0.08 -1.51 | 0.33 0.28 -0.54 | 0.00 0.11 | -1.49 -1.51", "O4 | -0.55 0.63 0.86 | -0.02 0.13 0.53 | 0.00 0.18 | -1.48 -1.45", "O5 | -0.61 -3.16 0.33 | -0.01 0.20 0.10 | 0.00 0.02 | -1.63 -1.64"]}, "curves_in_HSE06": {"columns": "x | Q in u½Å | the cell's energy in eV above its own minimum, of Ge_Si–Cu_i(+1) | of Ge_Si–Cu_i(0). Brackets mark a point that the curve leaves out, as one charge's electrons are changing their state there or before it, and a dash one that wasn't obtained.", "points": ["-0.67 | -5.12 | 2.638 | (4.022)", "-0.52 | -3.94 | 1.431 | (2.971)", "-0.36 | -2.72 | 0.629 | (2.266)", "-0.20 | -1.54 | 0.184 | (1.852)", "0.00 | 0.00 | 0.000 | (1.582)", "0.17 | 1.27 | 0.100 | 1.421", "0.33 | 2.54 | 0.360 | 1.148", "0.50 | 3.81 | 0.727 | 0.758", "0.67 | 5.08 | 1.173 | 0.374", "0.83 | 6.35 | 1.697 | 0.101", "1.00 | 7.62 | 2.328 | 0.000", "1.20 | 9.13 | 3.270 | 0.165", "1.38 | 10.48 | 4.316 | 0.616", "1.56 | 11.87 | 5.623 | 1.407", "1.75 | 13.33 | 7.247 | 2.598"]}, "host_crystal": {"primitive_cell_Å": ["4.9192 0.0000 0.0000", "-2.4596 4.2602 0.0000", "0.0000 0.0000 5.4160"], "supercell_matrix": [[-2, 1, 0], [-2, -3, 0], [2, 1, 2]], "nearest_image_Å": 13, "means_over_directions_in_r²SCAN": {"optical_permittivity": 2.4, "static_permittivity": 4.5, "mean_longitudinal_optical_phonon_meV": 124}, "masses_of_one_band_and_valley_in_HSE06": {"electron": {"density_of_states": 0.49, "harmonic_mean": 0.49}, "hole": {"density_of_states": 4.2, "harmonic_mean": 3.0}}}, "notes_on_the_results": {"notes_with_values_in_HSE06_unless_they_name_another_method": ["Ge_Si–Cu_i(0) is never the lowest charge (a negative U), by at least 0.62 eV: +1 and -1 are equal at 4.93 eV from the valence band's edge.", "In HSE06, DD-r²SCAN, HISS and r²SCAN an atom moves by over 0.6 Å, so one straight vibration describes the change only roughly.", "In DD-r²SCAN and HISS an atom ended over 0.25 Å from its start, so the values are for another structure than HSE06's.", "In DD-r²SCAN the level stops moving along the line before it reaches the conduction band. An excited state, which an extended curve may follow, or other motions could still take it there, so this doesn't show that electrons are captured slowly.", "In r²SCAN the curves leave out one or more points at or between the minima, from where the energy or slope breaks from their trend, so barriers beyond that are less sure.", "A level that involves a strongly relaxed state can depend on the cell. "]}, "run_times": ["HSE06 relaxation and search for lower electronic states in our DFT code, 3 runs (145 atoms): 19 to 24 s each on one H100.", "HSE06 in our DFT code: both charges' relaxations, the points of both curves, and the searches for lower electronic states (145 atoms): 155 s on one H100.", "HSE06 relaxation of the perfect supercell, and band edges in the primitive cell, in our DFT code (144 atoms): 15 s on one H200.", "HSE06 electron–phonon couplings with the band edges in our DFT code (145 atoms): 116 s on one H100.", "DD-r²SCAN in our DFT code: both charges' relaxations, the points of both curves, and the searches for lower electronic states (145 atoms): 350 s on one H100.", "DD-r²SCAN relaxation of the perfect supercell, and band edges in the primitive cell, in our DFT code (144 atoms): 14 s on one H200.", "HISS in our DFT code: both charges' relaxations, the points of both curves, and the searches for lower electronic states (145 atoms): 231 s on one H100.", "HISS relaxation of the perfect supercell, and band edges in the primitive cell, in our DFT code (144 atoms): 24 s on one H200.", "r²SCAN in our DFT code: both charges' relaxations, the points of both curves, and the searches for lower electronic states (145 atoms): 638 s on 32 vCPUs (AMD EPYC 9755).", "r²SCAN relaxation of the perfect supercell, and band edges in the primitive cell, in our DFT code (144 atoms): 10 s on 32 vCPUs (AMD EPYC)."]}